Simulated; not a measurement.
{"material": "amorphous Sb₂₇As₁₇Si₁₂Se₄₄", "nominal_atomic_percent": {"As": 17.0, "Sb": 27.0, "Se": 44.0, "Si": 12.0}, "how_its_cells_were_made": "A learned potential (a NEP) cooled 6 melts of about 100 atoms (starting temperature 1200 K) at 0.7 K/ps, under 0.3 GPa, and another, PET-MAD, annealed them. VASP, in r²SCAN+rVV10 without spin, then relaxed each glass's atoms and volume at 0 K. The melts were cooled under a load, which was chosen to bring six trial glasses near their measured densities. So fast a quench leaves more disorder than a real glass has, and the composition may really crystallise or unmix.", "cell": "Number 3 of 6. One cell's values scatter about the glass's.", "atoms_in_the_cell": {"As": 17, "Sb": 27, "Se": 44, "Si": 12}, "structure": {"method": "A learned potential's quench, last relaxed in r²SCAN+rVV10 by our DFT code.", "cubic_cell_side_angstrom": 14.393, "positions_angstrom": {"As": [[9.48, 12.35, 0.91], [7.88, 6.84, 13.82], [11.94, 14.22, 7.07], [2.83, 4.62, 13.33], [8.61, 1.71, 6.75], [8.54, 0.14, 3.71], [5.4, 5.42, 1.64], [8.27, 1.29, 11.09], [10.34, 0.93, 9.83], [2.83, 2.57, 1.99], [7.29, 2.05, 4.66], [7.65, 10.66, 1.11], [0.03, 9.0, 11.35], [12.17, 1.2, 11.42], [0.09, 8.0, 9.11], [0.66, 11.45, 7.88], [5.49, 7.25, 14.37]], "Sb": [[8.7, 4.29, 7.32], [2.74, 7.4, 9.27], [11.38, 6.52, 6.83], [4.71, 6.04, 12.09], [9.7, 9.21, 9.16], [11.82, 3.42, 13.08], [7.99, 4.85, 1.27], [12.92, 8.95, 6.42], [7.8, 0.09, 1.12], [1.67, 3.51, 5.49], [6.83, 1.18, 8.79], [10.69, 3.6, 9.31], [1.16, 11.34, 10.56], [12.47, 2.47, 4.89], [12.76, 7.23, 14.19], [13.92, 5.39, 9.5], [10.77, 12.03, 4.33], [13.32, 13.19, 4.95], [4.48, 11.34, 12.51], [8.58, 3.96, 11.26], [4.84, 0.92, 4.73], [9.3, 8.43, 1.06], [1.91, 2.53, 11.9], [6.49, 4.04, 9.21], [0.87, 4.27, 1.12], [11.02, 6.05, 3.55], [12.09, 10.38, 11.73]], "Se": [[3.02, 7.96, 11.81], [5.68, 13.04, 5.72], [8.43, 6.57, 3.26], [1.08, 10.81, 14.23], [2.22, 4.86, 9.36], [9.8, 12.67, 12.87], [6.7, 9.96, 12.5], [10.41, 1.58, 0.26], [13.2, 13.58, 14.31], [12.4, 0.53, 3.21], [6.63, 7.87, 9.68], [3.88, 1.78, 7.1], [10.32, 3.6, 3.97], [7.7, 10.72, 3.56], [13.64, 5.64, 12.43], [4.46, 8.69, 3.29], [1.36, 10.87, 3.63], [11.31, 5.37, 0.98], [5.52, 13.31, 1.97], [11.13, 6.67, 9.39], [11.2, 9.45, 4.49], [7.97, 11.44, 9.15], [0.89, 7.76, 2.14], [10.01, 12.82, 6.72], [0.56, 0.91, 8.56], [2.19, 7.77, 5.78], [14.01, 2.41, 14.26], [5.75, 6.42, 6.22], [2.58, 0.63, 13.67], [3.49, 4.12, 3.77], [5.3, 9.85, 6.75], [1.21, 0.99, 4.87], [6.02, 13.46, 12.59], [4.45, 11.11, 9.92], [10.75, 8.35, 12.91], [11.87, 10.39, 8.27], [5.94, 2.39, 13.84], [12.48, 10.38, 1.56], [4.09, 1.68, 10.64], [13.6, 5.16, 6.87], [13.45, 12.96, 10.75], [8.81, 8.62, 6.75], [2.59, 12.56, 6.96], [14.12, 4.19, 3.69]], "Si": [[2.22, 8.75, 3.71], [11.29, 0.0, 13.28], [6.69, 8.15, 7.41], [4.44, 8.15, 5.51], [13.69, 13.34, 8.49], [4.62, 0.86, 12.68], [2.05, 0.39, 6.92], [0.32, 9.97, 1.81], [4.33, 3.67, 0.45], [6.83, 12.86, 3.78], [6.51, 10.16, 10.22], [13.22, 11.34, 13.96]]}}, "density": {"method": "The volume that VASP's r²SCAN+rVV10 gave after the learned potential's quench.", "known_error": "It was about 4% under the measured density in 32 chalcogenide glasses and films.", "g_per_cm3": 4.66}, "thermal_conductivity": {"method": "Calculated by the harmonic theory of Allen and Feldman, in r²SCAN+rVV10 without spin, by our plane-wave PAW DFT code. That relaxed the cell's atoms again at its volume, to 0.003 eV/Å, and found its force constants by perturbation theory, at 300 eV and Γ. They were interpolated to 4×4×4 wavevectors, with the long-ranged forces of the Born charges. A mode's diffusivity sums its couplings to the others by the heat flux, and we gave that sum's delta function a Gaussian's standard deviation of 0.4 meV, which is four spacings of the lower half of the modes. The modes have Bose–Einstein statistics, and the structure is frozen at every temperature. Anharmonicity, the long free paths of sound waves, any electrons' heat and a film's interfaces are left out.", "known_error": "It usually reads low, and it failed its check on changes. For about 35 chalcogenide glasses and films at room temperature, it gave a median of about 0.75 of the measured value, and 0.6 to 1.15 for eight in ten. Most bulk selenides read about 0.7, as did Ge₂Sb₂Te₅, the best-measured film, while one laboratory's films and two Te-rich glasses mostly read high. It followed the changes among bulk Ge–Ga–Se glasses, but among like tellurides it did worse than assuming none. Other temperatures are unchecked, and many such glasses soften or crystallise below 600 K.", "at_300_k_w_per_m_k": 0.156, "along_x_y_and_z_at_300_k_w_per_m_k": [0.158, 0.144, 0.165], "by_temperature_w_per_m_k": {"100 K": 0.14, "150 K": 0.149, "200 K": 0.153, "250 K": 0.155, "300 K": 0.156, "400 K": 0.157, "500 K": 0.158, "600 K": 0.158}}, "dielectric_response": {"method": "Perturbation theory in r²SCAN+rVV10 by our DFT code, on one shifted k-point, with the ions' part from the harmonic modes at Γ. One soft mode can dominate that part in a cell.", "known_error": "These weren't checked against measurements, and defect levels in a quenched cell's gap can inflate them. In 99 chalcogenide cells the electronic constant was a median 6% above that of a method in VASP, and the static one 9%. In this cell, the program warned that the k-points may be too few for this response.", "electronic_dielectric_constant": 10.2, "static_dielectric_constant": 17.5, "mean_born_charges_e": {"As": -0.25, "Sb": 1.93, "Se": -1.72, "Si": 2.3}}, "run_times": ["r²SCAN+rVV10 relaxation, perturbation theory with a field and Allen–Feldman sums in our DFT code (100 atoms): 967 s on 16 vCPUs (AMD EPYC)."]}